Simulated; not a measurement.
{"formula": "Sc3RhGa2", "space_group": "P4/mmm", "property": "electric field gradients and quadrupole couplings", "method": {"name": "r²SCAN", "program": "dft", "known_error": "In our tests on 74 crystals, 83 quadrupole couplings of various elements lay typically 10% from the measured ones, and within 25% four times in five, though small ones can be far off."}, "notes": ["The gradients are for atoms at rest. Vzz is the tensor's principal value of largest size. A coupling is the size of eQVzz/h, for the isotope's tabulated quadrupole moment Q (Stone, IAEA, INDC(NDS)-0833, 2021). A site's number counts its element's sites in the structure's order."], "caution": "Some of these results are doubtful; see the notes after them.", "values": {"sites": {"Sc1": {"Vzz_1e21_V_per_m2": -0.07, "asymmetry": 0.0, "isotope": "45Sc", "quadrupole_coupling_size_MHz": 0.357, "highest_NQR_line_MHz": 0.077}, "Sc2": {"Vzz_1e21_V_per_m2": 0.24, "asymmetry": 0.0, "isotope": "45Sc", "quadrupole_coupling_size_MHz": 1.29, "highest_NQR_line_MHz": 0.275}, "Rh": {"Vzz_1e21_V_per_m2": -2.08, "asymmetry": 0.0}, "Ga": {"Vzz_1e21_V_per_m2": -0.45, "asymmetry": 0.0, "Vzz_axis": "along c (towards a neighbouring Rh)", "isotope": "69Ga", "quadrupole_coupling_size_MHz": 1.88, "highest_NQR_line_MHz": 0.939}}}, "structure": {"cell": {"a": 3.31, "c": 9.831}, "sites": [["Sc", "1a", 0, 0, 0], ["Sc", "2g", 0, 0, 0.3436], ["Rh", "1d", 0.5, 0.5, 0.5], ["Ga", "2h", 0.5, 0.5, 0.1729]], "relaxed_in": "r²SCAN", "starting_structure": "a calculated one from the Alexandria database"}, "ground_state": {"method": "r²SCAN", "program": "dft", "energy_above_hull_meV_per_atom": 27, "magnetic_order": "none"}, "notes_on_the_results": {"notes": ["At Ga, a coarser mesh of k-points changes the gradient by 7%.", "By Löwdin's projections, Ga's p orbital along the axis of Vzz holds 0.90 electrons, and the two across it 0.84 each on average. These counts move charge from anions to cations, so they compare only between sites with like neighbours, and to about 0.03 electron. In our tests an imbalance of under 0.2 electron followed the gradient poorly.", "At Sc1, Sc2 and Rh, a coarser mesh of k-points may change the gradient by up to a quarter, or by 0.04 × 10²¹ V/m² where it is small."]}, "run_times": {"this_property": ["r²SCAN single point with electric field gradients (6 atoms, 3,888 k-points): 13 s on 16 vCPUs (AMD EPYC).", "r²SCAN single point with electric field gradients (6 atoms, 1,800 k-points): 24 s on 4 vCPUs (AMD EPYC).", "r²SCAN single point (6 atoms, 864 k-points): 15 s on 4 vCPUs (AMD EPYC).", "Together these used 6.1 vCPU-minutes."]}}